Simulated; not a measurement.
{"formula": "Gd3In5", "space_group": "Cmcm", "property": "magnetic ground state among collinear orders", "method": {"name": "r²SCAN", "program": "dft", "known_error": "On compounds whose moments are Gd's in our tests, it told rightly whether a magnet has a net moment or is an antiferromagnet in 74 of 88, and gave a net moment to 14 of the 68 antiferromagnets. Its competing phases and elements may have used any of our builds. Put on one zero, their energies agreed within 0.13 meV per atom in nine of ten, but about one magnetic run in fifty ended in another state."}, "notes": ["The moments are spins alone, and a site's is that within a sphere whose radius is about 0.4 of its atom's shortest bond.", "A label such as Gd1 counts that element's sites, in the structure's order.", "r²SCAN can choose the wrong magnetic order in a metal."], "caution": "Some of these results are doubtful; see the notes after them.", "structure": {"cell": {"a": 9.986, "b": 8.128, "c": 10.386}, "sites": [["Gd", "4c", 0, 0.1258, 0.25], ["Gd", "8e", 0.2952, 0, 0], ["In", "4c", 0, 0.5089, 0.25], ["In", "8f", 0, 0.192, 0.5479], ["In", "8g", 0.2135, 0.7894, 0.25]], "relaxed_in": "r²SCAN", "starting_structure": "a calculated one from the Open Quantum Materials Database"}, "values": {"magnetic_order": "antiferromagnetic", "kind_of_order_is_decided_in_this_method": true, "net_moment_μB_per_formula_unit": 0.0, "site_moments_μB": {"Gd1": [7.28, -7.28], "Gd2": [7.22, -7.22]}, "list_of_orders": [{"order": "the ground state's order (spins opposed in none of the Gd1–Gd2 pairs at 4.06 Å, none of the Gd2–Gd2 pairs at 4.09 Å and all at 4.16 Å)", "energy_meV_per_magnetic_atom": -24}, {"order": "spins opposed in none of the Gd1–Gd2 pairs at 4.06 Å, all of the Gd2–Gd2 pairs at 4.09 Å and half at 4.16 Å", "energy_meV_per_magnetic_atom": -16.6}, {"order": "spins opposed in half of the Gd1–Gd2 pairs at 4.06 Å, all of the Gd2–Gd2 pairs at 4.09 Å and none at 4.16 Å", "energy_meV_per_magnetic_atom": -16.4}, {"order": "spins opposed in all of the Gd1–Gd2 pairs at 4.06 Å, none of the Gd2–Gd2 pairs at 4.09 Å and none at 4.16 Å", "energy_meV_per_magnetic_atom": -9.3}, {"order": "parallel spins", "energy_meV_per_magnetic_atom": 0}]}, "ground_state": {"method": "r²SCAN", "program": "dft", "energy_above_hull_meV_per_atom": 0}, "notes_on_the_results": {"notes": ["By their coarse meshes of k-points, the list's energies can be several meV off.", "Spins are parallel out to 4.09 Å, and opposed in all of the Gd2–Gd2 pairs at 4.16 Å and in all of the Gd1–Gd2 pairs at 4.49 Å. The spins form alternating (100) layers, 0.9 to 2.0 Å apart.", "This is the lowest state found from 21 collinear starts. The list's distances and energies, per Gd, are from rougher runs with fewer k-points, on the structure relaxed from parallel spins. With the full k-points, and relaxed only where that promised a gain, this state lies 27 meV per Gd below parallel spins. Relaxing this order promised next to no gain, so its structure is the one to which the parallel start relaxed. The list leaves out further states, from −14.9 up."]}}